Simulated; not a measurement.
{"formula": "FeB4", "space_group": "Pnnm", "property": "barrier to an atom's migration", "of": {"atom": "B", "mechanism": "vacancy", "path": "the easiest"}, "method": {"name": "r²SCAN in a supercell, on paths from nudged elastic bands in the learned potential PET-OMat", "program": "The DFT code, with UPET 0.3.1 and ASE 3.30 for the paths"}, "notes": ["The barrier is the least energy, above the lowest form of one isolated vacancy, at which the hops that were found join into an endless path. The energy to make the vacancy, its binding to other defects, and zero-point motion are left out.", "The supercell has 80 atoms and repeats every 9.0 Å, with the crystal's lattice held. The vacancy is neutral, since the crystal is a metal.", "The potential's own figures and the size corrections come from structures that the learned potential PET-OMat relaxed and DFT didn't. The potential was trained on PBE.", "Each energy has its own size correction, for the strain between the defect and its periodic copies, which the potential finds in a cell of 320 atoms.", "PET-OMat takes no spins as input, and learned mostly from parallel ones.", "An element's sites are numbered in the order in which the structure lists them.", "The search follows a limited number of forms and hops, and can miss a lower path.", "Fixed settings of the search for hops, unless a run says otherwise: BFGS relaxes the defect's forms to 0.015 eV/Å or for 150 steps, whichever comes first. Each hop is first relaxed halfway along, in up to 5 of the roomiest ways past the atoms in between. Only hops that may bear on a barrier, and a few more, get a band, by one of those ways. Another way gets one only if its middle lies below that band's top, so a lower way can be missed. A band starts with 5 to 9 images between its ends, and has springs of 1 eV/Å² and the improved tangent. FIRE moves it to 0.3 eV/Å or for 25 steps, and then, with its top image climbing and looser limits for the others, to 0.04 eV/Å or for 80 steps. A band that passes a resting place is split there. A top image that hasn't settled is then moved on its own, by BFGS. A hop is given up if its ends relax to other places, if over 0.12 eV/Å is left on its top image, or if an atom jumps over 2.2 Å between images. In a larger cell BFGS relaxes each form and saddle to 0.01 eV/Å or for 110 steps, with a saddle kept from moving along its band. Any band still running 120 minutes into the search is stopped, and so is any relaxation at 180 minutes.", "Fixed settings of DFT's correction of a hop: it takes up to 10 quasi-Newton steps, which start from the potential's force constants and move no atom over 0.2 Å. They end once the next is predicted to change the energy by under 0.02 eV, or 0.06 after the last that is allowed, and that change is added. A saddle whose first forces reach 0.15 eV/Å (rms) is also tested by a step off it, if any step is left.", "The remaining notes are on the crystal's structure and ground state.", "The measured crystal that matches it was made under high pressure, and may be only metastable at normal pressure.", "r²SCAN puts the magnetic metals Cr, Fe and Co too low in energy beside many of their compounds, so one that has been made can seem unstable, most of all where that element is among its competing phases."], "caution": "Some of these results are doubtful; see the notes after them.", "values": {"barrier_eV": 1.41, "path_crosses_the_crystal": "in all three directions", "hops_calculated_in_DFT": [{"between": "B2 and B1", "length_Å": 1.83, "saddle_above_the_lowest_form_eV": 1.41}], "neighbours_of_the_moving_atom": {"at_the_limiting_saddle": "2 Fe at 1.93 Å and 6 B at 2.09 to 2.32 Å", "nearest_other_atom_there": "B at 2.50 Å", "nearest_Fe_there_had_they_not_moved": "1.89 Å", "nearest_Fe_when_it_is_on_its_lattice_site": "3 at 2.09 to 2.24 Å"}, "size_correction_in_the_barrier_eV": -0.01, "by_the_learned_potential_alone": {"barrier_eV": 1.37, "energies_along_the_limiting_hop_without_size_correction_eV": [0.0, 0.23, 0.99, 1.38, 1.18, 0.94, 0.95], "limiting_hop_bows_by_Å": 0.0}}, "structure": {"cell": {"a": 4.516, "b": 5.251, "c": 2.997}, "sites": [["Fe", "2a", 0, 0, 0], ["B", "4g", 0.1618, 0.3731, 0], ["B", "4g", 0.2478, 0.6874, 0]], "relaxed_in": "r²SCAN", "starting_structure": "a measured one from the Crystallography Open Database"}, "ground_state": {"method": "r²SCAN", "program": "dft", "energy_above_hull_meV_per_atom": 14, "magnetic_order": "ferromagnetic", "kind_of_order_is_decided_in_this_method": false}, "notes_on_the_results": {"notes": ["As the potential relaxes it, without DFT, the vacancy is lowest at B2. It is 0.90 eV higher at B1.", "The path that was followed crosses the crystal along c. With other hops, which only the potential followed here and puts no higher than the limiting one, a path crosses the crystal in all three directions.", "The vacancy and the saddle were both started with a spin, and ended with none.", "On the potential's vacancy and saddle, r²SCAN found forces of 0.31 eV/Å (rms). Relaxing them in r²SCAN moved atoms by up to 0.13 Å. That took 2 steps for the vacancy and 3 steps for the saddle.", "Of 5 candidate hops, the potential has a finished band for 4. With no correction for the cell's size, it has the limiting hop's top at 1.38 eV. The lowest hops that this calculation left to the potential are one from B2 to B1, of 1.88 Å in the ab plane, with its top at 1.00 eV; one from B2 to B1, of 1.70 Å in the ab plane, at 1.08 eV; one from B2 to B1, of 2.68 Å in the ab plane, at 1.76 eV. Those with no finished band include one from B1 to B1, of 1.98 Å in the ab plane, whose roughly relaxed middle lies at 3.39 eV.", "Joining hops into one network in all three directions takes 1.41 eV, by a calculation that rests partly on structures which only the potential relaxed.", "In the supercell the potential has 1.38 eV for the saddle that limits its own easiest path, and on the same structures, with no atom moved, a second potential, MACE-MPA-0, has 1.32 eV.", "The remaining notes are on the crystal's structure and ground state.", "The magnetic order is undecided, since the lowest states are too close to rank with confidence. DFT often gives a metal weak moments that the real one lacks, so this one's may not be real."]}, "run_times": {"this_property": ["The learned potential PET-OMat, relaxations and nudged elastic bands for a vacancy's hops, then single points of the smaller cell in MACE-MPA-0 (79 atoms, at least 4 paths, minima and saddles relaxed again with 319 atoms): 6.4 min on 16 vCPUs (AMD EPYC).", "The learned potential PET-OMat, finite-difference Hessian to precondition DFT's steps, 2 runs (79 atoms): 67 to 71 s each on 4 vCPUs (AMD EPYC).", "r²SCAN single point, 16 runs (79 atoms, 96 k-points, spin-polarised): 2.4 to 6.0 min each on 16 vCPUs (AMD EPYC), summing to 56 min.", "Together these used 17 vCPU-hours."]}}